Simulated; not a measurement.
{"formula": "LaInO3", "space_group": "P6_3cm", "property": "electronic permittivity and Born charges", "method": {"name": "HSE06 perturbation theory, with the ions held, on the structure from r²SCAN", "program": "dft", "known_error": "In our tests of HSE06 on 19 crystals without moments, the electronic permittivity was typically 2% from the measured one, and at worst 35% too low."}, "notes": ["The indices and the reflectance, at normal incidence, hold well below the gap and above the vibrations, and the polarisability is by Clausius and Mossotti's relation. A single permittivity is a mean over directions, and the single index and the reflectance follow from the mean electronic permittivity. The principal indices are listed lowest first, and the birefringence is their spread.", "Tensors have x along a and y in the plane of a and b, and a Born tensor is that of the atom at its site's listed position, with a row for each direction of the field. An element's sites are numbered in the structure's order.", "The structure's stability wasn't tested in HSE06.", "The remaining notes are on the crystal's structure and ground state.", "The gap in r²SCAN is typically 20 to 30% too narrow, by our tests."], "values": {"electronic_permittivity": 3.91, "refractive_index": 1.98, "principal_refractive_indices": [1.975, 1.975, 1.979], "birefringence": 0.005, "reflectance_below_the_gap": 0.108, "electronic_polarisability_Å3_per_formula_unit": 9.21, "electronic_permittivity_tensor": [[3.9, 0, 0], [0, 3.9, 0], [0, 0, 3.92]], "born_charges_e": [{"site": "La1", "mean": 3.99, "tensor": [[4.17, 0, 0], [0, 4.17, 0], [0, 0, 3.63]]}, {"site": "La2", "mean": 4.01, "tensor": [[4.23, 0.07, 0], [-0.07, 4.23, 0], [0, 0, 3.55]]}, {"site": "In", "mean": 3.14, "tensor": [[2.95, 0, -0.12], [0, 2.96, 0], [-0.09, 0, 3.52]]}, {"site": "O1", "mean": -2.26, "tensor": [[-2.33, 0, 0], [0, -2.33, 0], [0, 0, -2.11]]}, {"site": "O2", "mean": -2.24, "tensor": [[-2.35, 0, 0], [0, -2.35, 0], [0, 0, -2.02]]}, {"site": "O3", "mean": -2.46, "tensor": [[-2.43, 0, -0.17], [0, -2.46, 0], [-0.12, 0, -2.49]]}, {"site": "O4", "mean": -2.44, "tensor": [[-2.38, 0, -0.16], [0, -2.38, 0], [-0.11, 0, -2.56]]}]}, "structure": {"cell": {"a": 6.61, "c": 12.437}, "sites": [["La", "2a", 0, 0, 0], ["La", "4b", "1/3", "2/3", 0.0302], ["In", "6c", 0.3337, 0, 0.2682], ["O", "2a", 0, 0, 0.2886], ["O", "4b", "1/3", "2/3", 0.2524], ["O", "6c", 0.3136, 0, 0.1012], ["O", "6c", 0.3531, 0, 0.4347]], "relaxed_in": "r²SCAN", "starting_structure": "a calculated one from the Alexandria database"}, "ground_state": {"method": "r²SCAN", "program": "dft", "energy_above_hull_meV_per_atom": 25, "magnetic_order": "none"}, "notes_on_the_results": {"notes": ["The remaining notes are on the crystal's structure and ground state.", "The crystal lies 25 meV per atom above another structure of this formula, a measured one (COD 2013696) in space group Pnma."]}, "run_times": {"this_property": ["HSE06 single point (30 atoms, 18 k-points): 57 s on 16 vCPUs (AMD EPYC).", "HSE06 DFPT permittivity and Born charges with their ground state (30 atoms, 18 k-points): 6.0 min on 32 vCPUs (AMD EPYC).", "Together these used 3.5 vCPU-hours."]}}